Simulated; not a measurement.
{"material": "amorphous SiO₂/largely crystalline HfO₂ with an oxide layer of 75% Ag and 25% Mo", "family": "dipole layers between amorphous silica and largely crystalline hafnia", "design": {"dopant": "Mo", "codopant": "Ag", "share": 75}, "added_cations_1e14_per_cm2": {"Ag": 5.44, "Mo": 1.81}, "method": "Learned potentials made this structure. NEP89 quenched the two films, and PET-MAD relaxed them, and then, with every mass set to 25 u, melted the middle of the stack at 5000 K, held it at 3200 K for 4.5 ps, cooled it to 1400 K in 9 ps and then to 100 K, and relaxed it. r²SCAN at 500 eV (PAW, Γ point, dipole correction) then relaxed it for up to 12 steps, towards 0.12 eV/Å. Atoms tagged 0 stayed where the potentials put them, and those tagged 2 moved as one body. The undoped stacks' and crystalline oxides' values were calculated beforehand in the DFT code, with the same PAW files. A threshold shift is the vacuum step of a blank, which is the same stack with a layer of HfO₂, less this stack's.", "check_against_measurements": "This method missed its check: for six elements, differences between mean shifts were 0.32 V off, where 0.25 was allowed and predicting no change gives 0.44. That supports a large change's direction, and not its size. The other quantities are unchecked. No measured shift was compared for Ag. No measured shift was compared for Mo.", "limits": "There is no silicon channel, gate metal or fixed charge, and the layer was put at the interface by hand. The potentials have no explicit long-range electrostatics. PET-MAD's energies favour large dipoles more than r²SCAN's do, so it probably exaggerates differences between layers. The slab's free faces can set its gap. The melt's height is fixed by an assumed volume for each oxide, which the added thickness mostly repeats.", "note": "This is one small glass. Its step scatters from glass to glass by 0.6 to 1.2 V, depending on the layer, so only the mean of many is a prediction. A state's shares are as the DFT code divides it among the atoms, and another division would give other shares.", "zero_of_the_shifts": "The blank only adds HfO₂ to HfO₂, which should shift nothing, yet its vacuum step lies 0.26 ± 0.05 V from that of the stack with no layer, for an unknown cause. So the zero of these shifts is unsure by about that much, and those from the blank were mostly more negative than the measured ones.", "threshold_shift_of_all_cells_V": {"mean": -0.892, "standard_error": 0.084, "cells": 124, "mean_from_the_stack_with_no_layer": -0.617}, "r2SCAN": {"vacuum_step_hafnia_less_silica_eV": 0.24, "slab_gap_eV": 2.46, "highest_filled_state_shares": {"O": 0.51, "Si": 0.01, "Hf": 0.01, "Ag": 0.45, "Mo": 0.01}, "lowest_empty_state_shares": {"O": 0.39, "Si": 0.05, "Hf": 0.01, "Ag": 0.38, "Mo": 0.17}, "threshold_shift_V": -1.741, "largest_force_left_eV_per_angstrom": 0.068, "dopants": {"Ag": {"effective_coordination_number": 3.18, "oxygen_bond_angstrom": 2.277, "share_of_its_oxygens_on_Si": 0.53, "share_of_its_oxygens_on_Hf": 0.33}, "Mo": {"effective_coordination_number": 4.1, "oxygen_bond_angstrom": 1.822, "share_of_its_oxygens_on_Si": 0.0, "share_of_its_oxygens_on_Hf": 0.5}}, "Si_O_Si_bridges": 45, "oxygens_on_one_Si": 6, "O_O_bonds": 0}, "structure_from_the_learned_potentials": {"cell_angstrom": [10.5, 10.5, 29.0], "elements": "O Si O O O O Si O O O Si O O O Si O O Si O Si O Si O O O Si O Si Si O Si Si O O O O Si O O O O O Si O O O O O Si Si Si Si O O O O O O O O Si O O Si Si Si O O Si O Si O O Hf O Hf Hf Hf Hf O Hf O Hf Hf O O Hf O Hf O Hf O Hf O O Hf O O O Hf O Hf O O O O O O O O O O Hf O O O O O O O O O O O Hf Hf Hf O Hf O O Hf O O O O Hf O Hf O Hf O O O O O Ag O Ag O Mo Ag Ag Ag Mo Ag O O O O O", "tags": "01010000100110100100010101110100001000111101111011010101101111101001001111221122122112121211222211111221222112212122211112221221111212111222212111111111111111111", "positions_angstrom": [[2.121, 7.28, 5.194], [6.969, 8.806, 9.736], [10.264, 1.556, 7.929], [6.501, 7.299, 17.865], [2.691, 8.242, 7.684], [8.355, 8.876, 6.749], [4.831, 10.38, 6.078], [0.05, 10.174, 5.968], [7.785, 10.23, 9.666], [6.27, 8.581, 8.317], [0.687, 0.964, 6.706], [2.61, 7.585, 12.317], [1.597, 2.718, 9.764], [10.127, 7.461, 5.565], [1.529, 8.287, 11.448], [0.096, 8.623, 7.981], [5.405, 4.219, 6.344], [5.529, 4.658, 9.916], [1.073, 3.748, 7.534], [0.381, 2.865, 8.688], [3.674, 9.359, 5.5], [8.349, 3.57, 10.255], [3.021, 3.514, 5.671], [8.828, 8.908, 14.257], [0.8, 4.905, 5.21], [7.566, 6.375, 11.187], [8.498, 4.982, 11.15], [3.022, 0.437, 11.364], [0.868, 6.426, 5.778], [6.053, 5.734, 11.07], [1.425, 3.586, 5.959], [3.498, 0.993, 8.3], [4.831, 1.484, 5.604], [4.603, 10.494, 7.67], [8.782, 10.037, 11.967], [6.742, 6.724, 6.587], [9.913, 8.779, 6.519], [4.023, 2.496, 7.903], [3.526, 0.652, 9.85], [4.2, 3.818, 10.374], [9.476, 9.533, 18.139], [6.821, 3.645, 9.701], [6.857, 8.356, 6.831], [0.017, 8.108, 12.144], [2.26, 6.68, 18.07], [9.614, 3.714, 9.26], [7.828, 7.411, 9.949], [1.055, 6.288, 7.397], [5.528, 7.773, 16.599], [9.063, 8.588, 12.69], [1.317, 7.613, 8.287], [7.382, 9.293, 14.948], [0.813, 2.128, 5.556], [6.598, 7.948, 15.382], [2.126, 0.716, 7.448], [4.173, 10.351, 12.338], [2.838, 2.009, 11.854], [6.137, 9.443, 5.835], [8.62, 2.095, 10.914], [1.386, 7.566, 9.924], [5.752, 10.058, 12.234], [2.062, 4.565, 11.627], [6.008, 8.915, 11.073], [5.452, 5.758, 6.957], [7.982, 0.603, 11.038], [3.242, 7.932, 6.166], [4.287, 6.706, 6.351], [6.506, 0.896, 11.671], [4.372, 2.923, 6.36], [5.309, 5.519, 8.564], [2.676, 3.328, 10.849], [8.056, 7.284, 12.437], [4.263, 1.653, 20.001], [7.782, 5.593, 18.379], [2.464, 3.126, 21.785], [4.214, 4.541, 22.271], [3.902, 5.394, 18.146], [9.424, 2.894, 19.641], [4.213, 9.788, 22.284], [5.968, 5.653, 21.99], [6.022, 8.072, 19.754], [9.462, 3.123, 21.789], [0.713, 4.538, 22.271], [2.448, 8.145, 19.612], [4.302, 6.97, 19.497], [2.463, 0.401, 21.988], [9.464, 8.158, 19.687], [4.212, 8.414, 23.756], [0.582, 0.244, 18.335], [7.71, 3.165, 23.743], [4.298, 0.143, 18.474], [2.375, 9.702, 18.246], [9.464, 1.872, 23.372], [2.463, 8.374, 21.801], [4.21, 3.169, 23.741], [0.715, 9.786, 22.284], [4.123, 3.937, 16.48], [5.385, 5.007, 14.101], [0.663, 4.258, 20.169], [0.61, 5.562, 18.591], [5.953, 1.551, 18.014], [7.716, 4.538, 22.274], [0.713, 5.972, 23.801], [7.884, 9.529, 20.16], [4.214, 0.73, 23.801], [5.961, 3.128, 21.787], [5.961, 8.376, 21.801], [7.724, 4.26, 20.068], [7.678, 1.747, 19.876], [0.714, 0.728, 23.802], [0.716, 3.167, 23.741], [9.378, 1.554, 18.032], [2.464, 7.119, 23.38], [4.1, 4.258, 20.005], [7.719, 5.972, 23.804], [9.463, 0.395, 21.993], [5.966, 0.401, 21.99], [0.712, 6.991, 20.025], [2.183, 4.109, 18.112], [1.392, 3.954, 15.636], [0.669, 9.516, 20.111], [9.465, 5.651, 21.986], [9.462, 8.372, 21.799], [4.214, 5.974, 23.8], [5.943, 2.892, 19.592], [7.712, 9.786, 22.286], [5.964, 1.876, 23.371], [7.511, 10.38, 16.126], [2.557, 2.818, 19.713], [3.058, 1.786, 17.899], [9.51, 6.763, 18.119], [2.464, 1.877, 23.37], [4.121, 9.432, 20.157], [2.462, 5.653, 21.985], [6.055, 9.679, 18.616], [0.788, 1.732, 19.681], [7.72, 0.282, 18.407], [7.714, 0.727, 23.806], [9.465, 7.119, 23.38], [0.714, 8.414, 23.756], [5.966, 7.122, 23.382], [5.934, 4.481, 18.197], [7.709, 8.413, 23.757], [7.725, 6.929, 19.978], [6.424, 2.832, 15.351], [4.586, 9.081, 16.755], [5.181, 0.669, 15.664], [6.382, 9.808, 13.693], [0.206, 5.65, 11.336], [4.693, 6.369, 16.436], [2.32, 2.577, 16.292], [4.443, 3.033, 13.365], [8.404, 2.352, 16.23], [4.012, 6.381, 13.225], [5.799, 4.442, 15.759], [1.844, 4.51, 13.706], [3.286, 1.865, 15.007], [1.025, 1.351, 16.497], [7.329, 5.246, 16.25], [9.447, 4.264, 18.144], [1.759, 9.93, 11.326]]}, "structure_after_r2SCAN": {"cell_angstrom": [10.5, 10.5, 29.0], "elements": "O Si O O O O Si O O O Si O O O Si O O Si O Si O Si O O O Si O Si Si O Si Si O O O O Si O O O O O Si O O O O O Si Si Si Si O O O O O O O O Si O O Si Si Si O O Si O Si O O Hf O Hf Hf Hf Hf O Hf O Hf Hf O O Hf O Hf O Hf O Hf O O Hf O O O Hf O Hf O O O O O O O O O O Hf O O O O O O O O O O O Hf Hf Hf O Hf O O Hf O O O O Hf O Hf O Hf O O O O O Ag O Ag O Mo Ag Ag Ag Mo Ag O O O O O", "tags": "01010000100110100100010101110100001000111101111011010101101111101001001111221122122112121211222211111221222112212122211112221221111212111222212111111111111111111", "positions_angstrom": [[2.121, 7.28, 5.194], [6.973, 8.71, 9.742], [10.264, 1.556, 7.929], [6.341, 6.793, 17.748], [2.691, 8.242, 7.684], [8.355, 8.876, 6.749], [4.831, 10.38, 6.078], [0.05, 10.174, 5.968], [7.832, 10.107, 9.752], [6.27, 8.581, 8.317], [0.687, 0.964, 6.706], [2.625, 7.485, 12.278], [1.584, 2.72, 9.764], [10.127, 7.461, 5.565], [1.522, 8.196, 11.449], [0.096, 8.623, 7.981], [5.405, 4.219, 6.344], [5.499, 4.61, 9.907], [1.073, 3.748, 7.534], [0.381, 2.865, 8.688], [3.674, 9.359, 5.5], [8.313, 3.483, 10.262], [3.021, 3.514, 5.671], [8.724, 8.635, 14.297], [0.8, 4.905, 5.21], [7.545, 6.272, 11.152], [8.472, 4.885, 11.16], [2.985, 0.352, 11.343], [0.868, 6.426, 5.778], [6.027, 5.661, 11.066], [1.425, 3.586, 5.959], [3.498, 0.993, 8.3], [4.831, 1.484, 5.604], [4.603, 10.494, 7.67], [8.823, 9.964, 12.073], [6.742, 6.724, 6.587], [9.913, 8.779, 6.519], [4.023, 2.496, 7.903], [3.489, 0.602, 9.832], [4.151, 3.794, 10.345], [9.219, 8.87, 18.036], [6.789, 3.586, 9.682], [6.857, 8.356, 6.831], [0.014, 7.998, 12.176], [2.0, 6.023, 17.948], [9.576, 3.645, 9.263], [7.796, 7.288, 9.892], [1.055, 6.288, 7.397], [5.359, 7.249, 16.492], [9.054, 8.471, 12.729], [1.317, 7.613, 8.287], [7.202, 8.849, 14.919], [0.813, 2.128, 5.556], [6.417, 7.472, 15.243], [2.126, 0.716, 7.448], [4.144, 10.26, 12.295], [2.785, 1.92, 11.822], [6.137, 9.443, 5.835], [8.566, 2.01, 10.938], [1.368, 7.525, 9.911], [5.704, 9.88, 12.226], [2.046, 4.476, 11.727], [5.953, 8.791, 11.019], [5.452, 5.758, 6.957], [7.992, 0.492, 11.123], [3.242, 7.932, 6.166], [4.287, 6.706, 6.351], [6.514, 0.72, 11.759], [4.372, 2.923, 6.36], [5.309, 5.519, 8.564], [2.656, 3.29, 10.878], [8.046, 7.196, 12.374], [4.001, 0.997, 19.902], [7.541, 4.969, 18.28], [2.199, 2.434, 21.676], [3.949, 3.848, 22.162], [3.65, 4.766, 18.006], [9.162, 2.237, 19.545], [3.949, 9.096, 22.176], [5.704, 4.96, 21.882], [5.77, 7.435, 19.653], [9.198, 2.431, 21.68], [0.449, 3.846, 22.162], [2.183, 7.487, 19.5], [4.07, 6.328, 19.337], [2.199, -0.292, 21.88], [9.206, 7.488, 19.584], [3.948, 7.722, 23.648], [0.312, -0.42, 18.239], [7.445, 2.473, 23.635], [4.014, -0.508, 18.361], [2.108, 9.043, 18.117], [9.2, 1.18, 23.264], [2.198, 7.682, 21.692], [3.946, 2.476, 23.633], [0.45, 9.094, 22.176], [3.87, 3.418, 16.293], [5.193, 4.596, 14.04], [0.405, 3.585, 20.044], [0.355, 4.902, 18.476], [5.683, 0.954, 17.889], [7.451, 3.846, 22.166], [0.449, 5.28, 23.693], [7.64, 8.846, 20.057], [3.95, 0.037, 23.692], [5.696, 2.436, 21.678], [5.697, 7.684, 21.692], [7.447, 3.594, 19.94], [7.402, 1.094, 19.785], [0.45, 0.036, 23.694], [0.452, 2.475, 23.633], [9.122, 0.896, 17.97], [2.2, 6.427, 23.272], [3.849, 3.606, 19.847], [7.455, 5.28, 23.696], [9.199, -0.297, 21.885], [5.701, -0.291, 21.882], [0.461, 6.314, 19.915], [1.927, 3.443, 17.969], [1.042, 3.357, 15.559], [0.414, 8.84, 19.994], [9.2, 4.958, 21.878], [9.197, 7.68, 21.691], [3.949, 5.281, 23.692], [5.682, 2.246, 19.468], [7.448, 9.094, 22.178], [5.7, 1.184, 23.263], [7.254, 9.868, 16.146], [2.309, 2.154, 19.606], [2.831, 1.172, 17.77], [9.265, 6.11, 18.017], [2.2, 1.185, 23.262], [3.817, 8.761, 20.048], [2.198, 4.96, 21.877], [5.772, 9.115, 18.632], [0.552, 1.068, 19.571], [7.466, -0.364, 18.332], [7.45, 0.035, 23.698], [9.201, 6.426, 23.272], [0.45, 7.722, 23.648], [5.701, 6.429, 23.273], [5.69, 3.876, 18.01], [7.445, 7.72, 23.649], [7.46, 6.259, 19.884], [6.275, 2.377, 15.221], [4.418, 8.555, 16.663], [4.998, 0.324, 15.623], [6.278, 9.447, 13.651], [0.175, 5.574, 11.666], [4.506, 5.851, 16.348], [2.011, 1.992, 16.222], [4.175, 2.65, 13.524], [8.268, 1.89, 16.153], [3.852, 6.112, 13.275], [5.606, 3.959, 15.686], [1.69, 4.209, 13.801], [2.954, 1.282, 14.917], [0.733, 0.762, 16.43], [7.138, 4.764, 16.163], [9.178, 3.604, 18.028], [1.73, 9.842, 11.316]]}, "run_times": ["melt and quench of 2 cells with the learned potential PET-MAD, 64 runs (161 atoms): 1,907 to 6,423 s each on 4 vCPUs (AMD EPYC, Intel Xeon).", "r²SCAN relaxation, 124 runs (161 atoms): 119 to 1,151 s each on 16 vCPUs (AMD EPYC, Intel Xeon).", "HSE06 single point, 4 runs (161 atoms): 482 to 932 s each on 16 vCPUs (AMD EPYC, Intel Xeon)."]}